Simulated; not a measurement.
{"formula": "Y6Pd2S", "space_group": "P2_1/c", "property": "Bader charges", "method": {"name": "r²SCAN, with Bader's analysis of the density", "program": "our DFT code", "known_error": "In our tests on over 100 crystals, our DFT code's and VASP's mean charges of an element differed by 0.01 e in the median, and by about 0.3 e at most, in perchlorates, where our DFT code's match a calculation with all the electrons."}, "notes": ["Sites are numbered by element in the order of the structure's list, and are given only where an element's atoms differ by 0.05 e or more.", "A Bader charge is not an oxidation state: in a salt it's usually smaller, and in an alloy it also counts how the atoms share the space.", "Our own script averages the atoms' charges, and gives any maximum of the density on a bond between two like atoms of a non-metal or metalloid to those atoms.", "Electrons between the atoms, as in an electride, count as an atom's unless the density has a maximum there."], "caution": "The crystal's structure or ground state is in some doubt; see the notes after the results.", "values": {"mean_charges_e": {"Y": 1.19, "Pd": -2.69, "S": -1.75}, "charges_of_unlike_sites_e": {"Y1": 1.28, "Y2": 1.01, "Y3": 1.28}, "mean_basin_volumes_Å3": {"Y": 22.3, "Pd": 39.4, "S": 26.2}}, "structure": {"cell": {"a": 6.552, "b": 7.236, "c": 11.783, "beta": 121.25}, "sites": [["Y", "4e", 0.1049, 0.0418, 0.2544], ["Y", "4e", 0.2423, 0.6702, 0.0686], ["Y", "4e", 0.4047, 0.1869, 0.0689], ["Pd", "4e", 0.3187, 0.1128, 0.7618], ["S", "2a", 0, 0, 0]], "relaxed_in": "r²SCAN", "starting_structure": "a calculated one from the Alexandria database"}, "ground_state": {"method": "r²SCAN", "program": "our DFT code", "energy_above_hull_meV_per_atom": 27, "magnetic_order": "ferromagnetic", "kind_of_order_is_decided_in_this_method": false}, "notes_on_the_results": {"notes": ["The remaining notes are on the crystal's structure and ground state.", "The magnetic order is undecided, since a rougher run with opposed spins, which are slight within the atomic spheres, ended near or below parallel spins and wasn't followed up. DFT often gives a metal weak moments that the real one lacks, so this one's may not be real."]}, "run_times": {"this_property": ["Our DFT code, r²SCAN single point with Bader charges (18 atoms, 200 k-points, spin-polarised): 63 s on 16 vCPUs (AMD EPYC)."]}}